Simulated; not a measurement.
{"formula": "AgGaS2", "space_group": "I-42d", "property": "relaxed structure and ground state", "method": {"name": "vdW-DF2", "program": "VASP 6.6.1", "in_general": "The crystal is relaxed with density functional theory in VASP, a plane-wave PAW code, using vdW-DF2, a nonlocal van der Waals functional, with spin. DFT starts from a learned potential's guess (PET-MAD or PET-OMat) where that lies near the starting structure, and from the starting structure too where the guess goes far. A few collinear magnetic orders are tried wherever a moment survives, and the relaxation keeps the starting symmetry unless such an order lowers it. All this is at 0 K, for perfectly ordered crystals, without zero-point energy, spin–orbit coupling or a Hubbard U. VASP gives the energies, forces and stresses, and our own optimiser moves the atoms and the cell, with the stress corrected for the finite cutoff."}, "values": {"volume_Å3_per_atom": 24.11, "density_g_per_cm3": 4.16, "formation_energy_eV_per_atom": -0.571, "band_gap_eV": 0.58, "least_direct_gap_eV": 0.58, "magnetic_order": "none"}, "structure": {"cell": {"a": 5.982, "c": 10.78}, "sites": [["Ag", "4a", 0, 0, 0], ["Ga", "4b", 0, 0, 0.5], ["S", "8d", 0.2917, 0.25, 0.125]], "relaxed_in": "vdW-DF2", "starting_structure": "a measured one from the Crystallography Open Database", "before_relaxation": {"space_group": "I-42d", "cell": {"a": 5.743, "c": 10.26}, "sites": [["Ag", "4a", 0, 0, 0], ["Ga", "4b", 0, 0, 0.5], ["S", "8d", 0.28, 0.25, 0.125]]}}, "measured": ["Measured at an unlisted temperature: a = 5.743 Å and c = 10.260 Å (Hahn et al., Zeitschrift für anorganische und allgemeine Chemie, 1953; COD 1509348). The relaxed volume is 14.0% larger. In the measured cell, the relaxed fractional coordinates put every atom within 0.07 Å of its measured place."], "notes_on_the_results": {"notes": ["Relaxed AgGaS₂: space group I-42d, 8 atoms in the primitive cell, 24.11 Å³ per atom, 4.16 g/cm³", "Neighbours: Ag has 4 S at 2.66 Å [AgS₄ tetrahedron, angles 105 to 119°]. Ga has 4 S at 2.37 Å [GaS₄ tetrahedron]. S has 2 Ga at 2.37 Å (116° apart) and 2 Ag at 2.66 Å.", "Formation energy: −0.571 eV per atom, from fcc Ag (space group Fm-3m), α-Ga (space group Cmce) and orthorhombic S₈ (space group Fddd).", "Magnetism: no moments survive from a start with parallel spins.", "Band gap (vdW-DF2): 0.58 eV, direct, at Γ."]}, "run_times": {"this_calculation": ["VASP, vdW-DF2 single point, 3 runs (8 atoms): from 34 s (3×3×3 k-mesh, spin-polarised, light settings) to 71 s (128 k-points) on 16 vCPUs (AMD EPYC), summing to 2.5 min.", "The learned potential PET-OMat, finite-difference Hessian to precondition DFT's relaxation (8 atoms): 12 s on 4 vCPUs (AMD EPYC).", "VASP, vdW-DF2 relaxation (8 atoms, 75 k-points, 3 steps): 1.9 min on 16 vCPUs (AMD EPYC).", "VASP, vdW-DF2 single point with band energies (8 atoms, 5×5×5 k-mesh, bands at 73 k-points): 75 s on 16 vCPUs (AMD EPYC).", "Together these used 90 vCPU-minutes."]}}